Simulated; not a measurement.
{"formula": "Sr5Sn3F", "space_group": "I4/mcm", "property": "band gap", "method": {"name": "HSE06, without phonons or spin–orbit coupling", "program": "dft", "known_error": "In our tests HSE06 left no gap in two magnets that are measured to have one of about 1 eV or more."}, "notes": ["The calculation keeps the crystal's symmetry, so it could miss a gap that needs orbitals or charges to order, or atoms to pair."], "caution": "The crystal's structure or ground state is in some doubt; see the notes after the results.", "values": {"band_gap_eV": 0.0, "sizes_of_the_largest_moments_within_atomic_spheres_μB": {"Sn": 0.11}}, "structure": {"cell": {"a": 8.583, "c": 16.093}, "sites": [["Sr", "4c", 0, 0, 0], ["Sr", "16l", 0.1614, 0.6614, 0.1524], ["Sn", "4a", 0, 0, 0.25], ["Sn", "8h", 0.3795, 0.8795, 0], ["F", "4b", 0, 0.5, 0.25]], "relaxed_in": "r²SCAN", "starting_structure": "a guess, made by putting other elements into another crystal's structure, and relaxing or resizing it with learned potentials"}, "ground_state": {"method": "r²SCAN", "program": "dft", "energy_above_hull_meV_per_atom": 0, "band_gap_eV": 0.0, "band_gap_with_spin_orbit_eV": 0.0, "magnetic_order": "ferromagnetic", "kind_of_order_is_decided_in_this_method": false}, "notes_on_the_results": {"notes": ["It isn't counted as a half-metal in HSE06: the majority spin has a gap of 1.13 eV, but the Fermi level lies at or beyond its lower edge.", "The remaining notes are on the crystal's structure and ground state.", "The magnetic order is undecided, since a rougher run with opposed spins, which are slight within the atomic spheres, ended near or below parallel spins and wasn't followed up. DFT often gives a metal weak moments that the real one lacks, so this one's may not be real."]}, "run_times": {"this_property": ["HSE06 single point with band energies (18 atoms, 32 k-points, bands at 6 k-points, spin-polarised): 87 s on 32 vCPUs (AMD EPYC)."]}}